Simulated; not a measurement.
{"formula": "In3AlO6", "space_group": "R-3", "property": "point defect", "of": {"defect": "In on Al's site", "site": ["Al", "3b", 0, 0, 0.5]}, "method": {"name": "DD-RSH-CAM supercell at one k-point, with the atoms held where r²SCAN left them after a search in PBEsol, and corrected for its size", "program": "VASP 6.6.1, with our DFT code for the band gap and the permittivities, and pydefect 0.10.1 for the correction"}, "notes": ["An electron that might trap itself beside it wasn't sought. Only the nearest neighbours are listed, so longer bonds may be left out.", "In our tests on nine oxides of Zn, Cd or main-group metals, DD-RSH-CAM's gap was always wider than the measured one, by 0.7 eV on average. So this gap may be too wide, and levels may lie nearer one edge or both than is given.", "The remaining notes are on the crystal's structure and ground state.", "The gap of an oxide of Zn, Cd, In or tetravalent Sn in r²SCAN is often half the real one."], "caution": "Some of these results are doubtful; see the notes after them.", "values": {"host_band_gap_eV": 4.55, "stable_charges": null, "transition_levels": [{"charges": "+1/0", "above_valence_band_eV": null, "below_conduction_band_eV": null}]}, "structure": {"cell": {"a": 8.851, "c": 10.459}, "sites": [["In", "18f", 0.0422, 0.267, 0.2066], ["Al", "3a", 0, 0, 0], ["Al", "3b", 0, 0, 0.5], ["O", "18f", 0.0246, 0.1979, 0.4031], ["O", "18f", 0.0265, 0.1829, 0.8877]], "relaxed_in": "r²SCAN", "starting_structure": "a calculated one from the Alexandria database"}, "ground_state": {"method": "r²SCAN", "program": "our DFT code", "energy_above_hull_meV_per_atom": 25, "magnetic_order": "none"}, "notes_on_the_results": {"notes": ["Charges from +2 to −2 were calculated, in a supercell of 80 atoms whose images lie 10.5 Å apart. There, at one mean-value k-point, away from Γ, VASP relaxed 16 defect structures with PBEsol, and then, with r²SCAN, the best at each charge that the defect held. A relaxation stops, often at its first step in the second functional, once it is predicted to gain under 4 meV more in the first or 8 meV in the second, and that gain is counted. One that runs out of steps may have up to 50 meV left. The size correction (after Kumagai and Oba) uses a static permittivity of 10.0 to 11.1 by axis. Of two sites it is on the one that is lowest at a charge of 0, by 0.68 eV in PBEsol. Its other charges were started only there, and on another site its levels may differ.", "VASP then ran DD-RSH-CAM on three of the defect's structures and on the perfect cell, with the atoms held. Those are the states that were stable in r²SCAN or might become so, and the hybrid hasn't tested any other charge. The valence-band top is the perfect cell's highest level, moved by r²SCAN's step from its k-point to the true top, and the gap of 4.5 eV is DD-RSH-CAM's by our DFT code. DD-RSH-CAM's share of exact exchange falls from 100% at short range to 25% at long range, which is the inverse of the crystal's electronic permittivity, and is half way between at 0.3 Å.", "The study in r²SCAN has these doubts. A hole traps itself beside it by 0.43 eV, and in the perfect crystal by 0.36 eV, so the defect hardly binds it, and the energy and levels at a charge of +1 aren't counted. The hybrid ran only on its structures, so a level beside a charge of +1 isn't settled here either.", "As the Fermi level rises through the gap, the defect's charge seems to go from +1 to 0. (+1/0) isn't settled, and came out 1.05 eV above the valence-band top and 3.49 eV below the conduction-band bottom. No negative state was found to be stable in the gap.", "Counting from the valence-band top, the study from r²SCAN's energies, in HSE06's gap of 3.3 eV, has (+1/0) at 0.43 eV. That puts (+1/0) 2.90 eV below HSE06's conduction-band bottom. That study's energy at a charge of +1 isn't plain r²SCAN's, whose self-interaction tends to spread a carrier. The trapped hole's energy is taken from its orbital, as calculated in the same structure without that carrier. Not all of that study's levels are settled.", "At a charge of 0, it has 6 O at 2.12 Å, where Al had 6 O at 1.94 Å. At a charge of +1, with one unpaired electron and 77% of the atoms' spin on two O, it has 6 O at 2.12 to 2.18 Å, where Al had 6 O at 1.94 Å.", "At a charge of +2, DD-RSH-CAM leaves a force of 2.1 eV/Å, net of any in the perfect cell, on an atom of a localised state that misses being stable by 0.46 eV, so that state might gain up to some tenths of an eV by relaxing. With self-interaction taken out, the study in r²SCAN traps a hole 0.43 eV from the valence-band top, at a charge of +1. Methods can differ by half an eV or more on such a carrier, even on one structure."], "on_the_method": {"known_error": "This sort of defect wasn't checked systematically, but donors' levels deeper than 0.1 eV were 0.4 eV from measured ones on average, and anion vacancies' 0.2 eV."}}, "run_times": {"this_property": ["Our DFT code, r²SCAN DFPT permittivity and Born charges with their ground state (20 atoms, 81 k-points, further k-points of its own for the field's response): 4 s on one H100 GPU.", "Our DFT code, RPA@r²SCAN dielectric matrix at one q-point with its ground state (20 atoms, 4 k-points, 987 empty bands, 150 eV screening cutoff): 19 s on 16 vCPUs (AMD EPYC).", "Our DFT code, DD-RSH-CAM single point (20 atoms, 54 k-points): 61 s on 16 vCPUs (AMD EPYC).", "Our DFT code, DD-RSH-CAM's screened stand-in single point with band energies (20 atoms, 54 k-points, bands at 2 k-points): 83 s on 16 vCPUs (Intel Xeon).", "Our DFT code, r²SCAN single point (20 atoms, 54 k-points): 8 s on 4 vCPUs (AMD EPYC).", "Our DFT code, HSE06 single point with band energies (20 atoms, 54 k-points, bands at 2 k-points): 81 s on 16 vCPUs (AMD EPYC).", "Our DFT code, r²SCAN single point with band energies (20 atoms, 81 k-points, bands at 4 k-points): 9 s on 4 vCPUs (AMD EPYC).", "Our DFT code, r²SCAN DFPT Γ-point phonons, permittivity and Born charges with their ground state (20 atoms, 81 k-points, further k-points of its own for the field's response): 68 s on 16 vCPUs (AMD EPYC).", "pydefect, finite-size charge corrections, 18 runs: 2 to 3 s each on 4 vCPUs, summing to 39 s.", "Its runs, timed or not, include those on the perfect crystal, and the semilocal search for the defect's structures."]}}